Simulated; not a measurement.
{"formula": "CaAuBi", "space_group": "F-43m", "property": "electron–phonon coupling and superconductivity", "method": {"name": "Harmonic phonons and their coupling to the electrons by linear response in r²SCAN, without spin–orbit coupling, and then the isotropic Eliashberg equations, with an assumed μ* of 0.13, the conventional value (arXiv:cond-mat/9604124), which we take at the phonons' root mean square energy", "program": "dft", "known_error": "In our tests on 39 superconductors it gave 0.3 to 5.5 times the measured transition temperature, and typically 1.3 times, on 20 its λ was typically 1.5 times the value inferred from experiment, and a few metals that hardly superconduct, or don't, got transitions of up to 12 K."}, "notes": ["The mesh of phonons stands for a supercell 15 Å wide. The electrons' smearing of 0.4 eV, with which the phonons were calculated, can hide a weak charge-density wave. For the sums over the Fermi surface, the phonons and their coupling were interpolated onto a much denser mesh.", "Spin–orbit coupling is left out, which may matter with Au and Bi.", "A transition temperature of zero means that none was found down to 0.1 K."], "caution": "The crystal's structure or ground state is in some doubt; see the notes after the results.", "values": {"electron_phonon_coupling_lambda": 0.09, "lambda_by_the_element_that_moves": {"Ca": 0.02, "Au": 0.04, "Bi": 0.04}, "three_lowest_branches_share_of_lambda_percent": 31, "most_strongly_coupled_share_of_the_zone_that_gives_half_of_lambda_percent": 6, "superconducting_temperature_K": 0.0, "superconducting_temperature_at_other_mu_star_K": {"0.10": 0, "0.16": 0}, "superconducting_temperature_anisotropic_K": 0.0, "sommerfeld_coefficient_with_phonon_enhancement_mJ_per_K2_per_mol_of_formula_units": 0.77, "states_of_both_spins_at_fermi_level_per_eV_per_atom": 0.1, "plasma_energy_eV": 1.7, "root_mean_square_fermi_speed_1e6_m_per_s": 0.56, "coupling_weighted_logarithmic_mean_phonon_energy_meV": 9.5, "coupling_weighted_root_mean_square_phonon_energy_meV": 12, "lambda_times_mean_square_phonon_energy_meV2": 14, "phonon_energy_below_which_half_of_lambda_lies_meV": 11, "highest_phonon_energy_meV": 24}, "structure": {"cell": {"a": 6.866}, "sites": [["Ca", "4a", 0, 0, 0], ["Au", "4c", 0.25, 0.25, 0.25], ["Bi", "4b", 0.5, 0.5, 0.5]], "relaxed_in": "r²SCAN+rVV10", "starting_structure": "a measured one from the Crystallography Open Database"}, "ground_state": {"method": "r²SCAN+rVV10", "program": "dft", "energy_above_hull_meV_per_atom": 0, "magnetic_order": "none"}, "notes_on_the_results": {"notes": ["The values aren't for the structure given, but for the one to which it relaxes again in r²SCAN without dispersion forces, where its volume is 1.8% larger.", "With an eighth of the points on the mesh for the Fermi surface, λ comes out 30% lower. The density of states on the mesh for the Fermi surface is 4% above the converged one, so λ is probably about as much too high. The figure that is given for the states at the Fermi level is the converged one, and not the mesh's. There were 2 runs, in which the phonons' mesh, the k-points and the Fermi surface's mesh stood for supercells of the following widths. At 15, 44 and 117 Å, the Fermi surface wasn't well resolved, and λ was 0.081. The run at 15, 44 and 156 Å gave this result. The phonons' own mesh wasn't refined. The phonons were calculated directly at none of the wavevectors that would double the primitive cell, so an instability there could be missed.", "The remaining notes are on the crystal's structure and ground state.", "Learned potentials relaxed some other structures of this formula and put them higher, and DFT didn't calculate them, so one may still be lower."]}, "run_times": {"this_property": ["r²SCAN single point (3 atoms, 5×5×5 k-mesh): 5 s on 4 vCPUs (AMD EPYC).", "r²SCAN relaxation, 2 runs (3 atoms): 9 s (8×8×8 k-mesh, 4 steps) and 14 s (14×14×14 k-mesh, 3 steps) on 4 vCPUs (AMD EPYC).", "r²SCAN DFPT electron–phonon coupling with its ground state, Boltzmann resistivity and Eliashberg equations, 2 runs (3 atoms, 9×9×9 k-mesh, 3×3×3 q-mesh): 9.0 min (24×24×24 fine k- and q-mesh) and 9.5 min (32×32×32 fine k- and q-mesh) on 16 vCPUs (AMD EPYC).", "Together these used 5.0 vCPU-hours."]}}